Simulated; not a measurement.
{"formula": "CH8BeF4LiNO", "space_group": "P2_1/c", "property": "effective masses", "method": {"name": "r²SCAN+rVV10 without spin–orbit coupling or phonons, as the bare bands' conductivity masses, averaged over each edge's carriers at 300 K", "program": "The DFT code and BoltzTraP2 26.3.1", "known_error": "We have no test on bands as narrow as its holes', whose masses depend strongly on the functional, and whose real carriers often hop as small polarons, while in our tests the electrons' masses of 12 semiconductors were 8% off HSE06's."}, "notes": ["The layers lie in the bc plane.", "A carrier's mass is the harmonic mean over directions.", "The distance to the next band is the least at one k-point, among the states within 0.1 eV of the edge.", "A density-of-states mass gives the effective density of states at 300 K, and can lie under the conductivity mass where a band isn't parabolic.", "Values are capped at 50 mₑ. A heavier mass is only rough, and the interpolation's noise can make it far too light.", "Coordinates of k are in the reciprocal axes of the conventional cell.", "The remaining notes are on the crystal's structure and ground state.", "The gap in r²SCAN+rVV10 is typically 20 to 30% too narrow, by our tests."], "structure": {"cell": {"a": 12.166, "b": 4.717, "c": 9.889, "beta": 98.98}, "sites": [["Li", "4e", 0.0058, 0.1737, 0.3502], ["Be", "4e", 0.1295, 0.1724, 0.1172], ["C", "4e", 0.3412, 0.7347, 0.485], ["O", "4e", 0.4573, 0.2286, 0.2824], ["N", "4e", 0.235, 0.7338, 0.3879], ["H", "4e", 0.17, 0.7321, 0.4428], ["H", "4e", 0.2281, 0.5867, 0.8285], ["H", "4e", 0.2284, 0.5582, 0.325], ["H", "4e", 0.3403, 0.5856, 0.0536], ["H", "4e", 0.3476, 0.538, 0.543], ["H", "4e", 0.3771, 0.2399, 0.2544], ["H", "4e", 0.4109, 0.7531, 0.4289], ["H", "4e", 0.4872, 0.086, 0.7599], ["F", "4e", 0.026, 0.2086, 0.6755], ["F", "4e", 0.1199, 0.655, 0.6122], ["F", "4e", 0.1325, 0.2149, 0.4734], ["F", "4e", 0.2353, 0.2517, 0.7209]], "relaxed_in": "r²SCAN+rVV10", "starting_structure": "a measured one from the Crystallography Open Database"}, "values": {"electron_mass_mₑ": 1.0, "electron_masses_by_direction_mₑ": {"along b": 0.64, "at 20° from [10−1]": 0.95, "at 8° from [101]": 2.5}, "electron_mass_within_layers_mₑ": 0.8, "electron_density_of_states_mass_mₑ": 1.1, "effective_density_of_conduction_states_at_300_K_per_cm3": 2.9e+19, "conduction_bottom_at": "Γ", "distance_to_the_next_conduction_band_eV": 0.37, "hole_mass_mₑ": 25, "hole_masses_by_direction_mₑ": {"along b": 9.2, "along c": "over 50", "normal to the bc plane": "over 50"}, "hole_mass_within_layers_mₑ": 17, "hole_density_of_states_mass_mₑ": 20, "effective_density_of_valence_states_at_300_K_per_cm3": 2.3e+21, "valence_top_at": "near k = (0.5, 0.17, 0)", "distance_to_the_next_valence_band_eV": 0.0}, "ground_state": {"method": "r²SCAN+rVV10", "program": "dft", "energy_above_hull_meV_per_atom": 34, "magnetic_order": "none"}, "notes_on_the_results": {"notes": ["Holes, whose edge lies at a point near k = (0.5, 0.17, 0): 9.16 mₑ along b, 89 along c and over 3900 normal to the bc plane, with a harmonic mean of 24.9. Within the layers the mass runs from 9.16 mₑ along b to 89 along c, with a harmonic mean of 16.6, or 15.5 with the heavier counted as 50. Their density-of-states mass, with all bands and valleys, is 20.3 mₑ. At the edge's own wavevector, the next band lies 0.03 eV lower. Among the states within 0.1 eV of the edge, that vertical distance falls to zero.", "The remaining notes are on the crystal's structure and ground state.", "Its volume ends 6% smaller than in the measured structure from which it began. The calculation leaves out thermal and zero-point expansion."]}, "run_times": {"this_property": ["r²SCAN+rVV10 single point with band energies, 7 runs (68 atoms, 24 k-points): from 8 s (bands at 1 k-point) to 78 s (bands at 320 k-points) on 16 vCPUs (AMD EPYC), summing to 4.2 min.", "BoltzTraP2, band interpolation and Boltzmann transport (68 atoms, 6 bands, 435 irreducible k-points): 14 s on 4 vCPUs (AMD EPYC).", "Together these used 68 vCPU-minutes."]}}